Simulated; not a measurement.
{"formula": "Cs2KMn(CN)6", "space_group": "P2_1/c", "property": "effective masses", "method": {"name": "r²SCAN without spin–orbit coupling or phonons, as the bare bands' conductivity masses, averaged over each edge's carriers at 300 K", "program": "The DFT code and BoltzTraP2 26.3.1", "known_error": "We have no test on magnets or on bands as narrow as its electrons' and holes', whose masses depend strongly on the functional, and whose real carriers often hop as small polarons."}, "notes": ["A carrier's mass is the harmonic mean over directions.", "The distance to the next band is the least at one k-point, among the states within 0.1 eV of the edge.", "A density-of-states mass is that of one band with both spins which would hold as many carriers.", "The moments are held in their order, which a real crystal may have lost at 300 K. Another order, even of nearly the same energy, can halve or double a heavy mass.", "Values are capped at 50 mₑ. A heavier mass is only rough, and the interpolation's noise can make it far too light.", "Coordinates of k are in the reciprocal axes of the conventional cell.", "The remaining notes are on the crystal's structure and ground state.", "r²SCAN can choose the wrong magnetic order, or give one to a crystal that really has none."], "caution": "Some of these results are doubtful; see the notes after them.", "values": {"electron_mass_mₑ": 37, "electron_masses_by_direction_mₑ": {"along b": 34, "at 9° from c": 36, "at 9° from the normal to the bc plane": 44}, "electron_density_of_states_mass_mₑ": 8.2, "effective_density_of_conduction_states_at_300_K_per_cm3": 5.9e+20, "conduction_bottom_at": "Γ", "distance_to_the_next_conduction_band_of_its_spin_eV": 0.0, "distance_to_the_conduction_bottom_of_the_other_spin_eV": 2.5, "hole_mass_mₑ": "over 50", "hole_masses_by_direction_mₑ": {"at 15° from a": "over 50", "along b": "over 50", "at 15° from the normal to the ab plane": "over 50"}, "hole_density_of_states_mass_mₑ": 14, "effective_density_of_valence_states_at_300_K_per_cm3": 1.4e+21, "valence_top_at": "zone-boundary point k = (0, 0.5, 0.5)", "distance_to_the_next_valence_band_of_its_spin_eV": 0.0, "distance_to_the_valence_top_of_the_other_spin_eV": 1.12}, "structure": {"cell": {"a": 7.67, "b": 8.234, "c": 13.417, "beta": 123.38}, "sites": [["Cs", "4e", 0.2164, 0.0755, 0.7438], ["K", "2a", 0, 0, 0], ["Mn", "2d", 0.5, 0, 0.5], ["C", "4e", 0.2581, 0.1283, 0.4673], ["C", "4e", 0.3299, 0.7002, 0.9554], ["C", "4e", 0.4082, 0.0228, 0.3317], ["N", "4e", 0.1121, 0.2033, 0.4454], ["N", "4e", 0.2263, 0.6838, 0.4273], ["N", "4e", 0.3546, 0.0395, 0.2325]], "relaxed_in": "r²SCAN", "starting_structure": "a measured one from the Crystallography Open Database"}, "ground_state": {"method": "r²SCAN", "program": "dft", "energy_above_hull_meV_per_atom": 135, "magnetic_order": "ferromagnetic", "kind_of_order_is_decided_in_this_method": false}, "notes_on_the_results": {"notes": ["Holes, whose edge lies at the zone-boundary point k = (0, 0.5, 0.5): 57 mₑ at 15° from a, 80 along b and 190 at 15° from the normal to the ab plane, with a harmonic mean of 85. Their density-of-states mass, that of one band with both spins which would hold as many carriers as all their valleys do, is 14.3 mₑ. Two bands of one spin meet at the edge. The other spin's edge lies about 1.12 eV lower.", "The gap of these bands, 0.78 eV, is well under HSE06's, 2.66, but HSE06 can overstate the gaps of such compounds, so either may be the nearer.", "The remaining notes are on the crystal's structure and ground state.", "The magnetic order is undecided, since the lowest states are too close to rank with confidence. The spins lie 7.7 Å or more apart and hardly couple, so they would be paramagnetic at all but the lowest temperatures.", "Without a U, the gap in r²SCAN of a compound with moments on an open d shell can be several times too narrow."]}, "run_times": {"this_property": ["r²SCAN single point with band energies, 5 runs (32 atoms, 72 k-points, spin-polarised): from 56 s (bands at 25 k-points) to 2.8 min (bands at 320 k-points) on 16 vCPUs (AMD EPYC), summing to 8.7 min.", "BoltzTraP2, band interpolation and Boltzmann transport (32 atoms, 6 bands, 77 irreducible k-points): 2 s on 4 vCPUs (Intel Xeon).", "Together these used 2.3 vCPU-hours."]}}